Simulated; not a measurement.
{"material": "Ni₂Si on GaN(0001)", "family": "contacts to nitride semiconductors", "design": {"semiconductor": "GaN", "face": "(0001)", "contact": "Ni2Si"}, "name": "Ni₂Si on GaN(0001)", "semiconductor": "GaN", "semiconductor_face": "(0001)", "contact": "Ni2Si", "contact_structure": "Co₂Si type", "contact_space_group": "Pnma", "spin": "none, so any magnetic order is left out", "terminating_element": null, "segregated_element": null, "method": "Periodic cells of alternating semiconductor and contact, each with two interfaces and its own orientation of the contact, which takes the strain. The learned potential PET-MAD chose each cell's endings and arrangement. Our DFT code then relaxed all but the semiconductor's middle in r²SCAN (PAW, 480 eV). A barrier joins r²SCAN's Fermi level to the bulk's HSE06 band edges through the electrostatic potential in that middle, with spin–orbit coupling in the valence edge. It is the named face's, and the interface energy is the mean of that face's and the opposite one's. The interface energy is against the bulk semiconductor and the strained contact, whose strain energy is the learned potential's, at the chemical potentials given, which are in the middle of any range that is left free, and against the pure element for any added atoms. That with no reservoir has each cell at the potentials that favour it least, of those that the two crystals allow. A relaxation has settled once its forces are under 0.12 eV/Å and the next step promises under 0.03 eV, or once they are under 0.35 eV/Å and two steps have gained under 0.03 eV.", "check_against_measurements": {"summary": "This method failed its comparison with measurements on such contacts. Against published electron barriers of 13 contacts on GaN and AlN, it was 1.16 eV off (root mean square), though studies of n-type and p-type layers differ by more than that among themselves. Within one study, the difference between two contacts was 1.00 eV off, which is worse than the 0.42 eV of predicting none. AlGaN₂, BN, most compounds and interface energies are unchecked. That comparison came before the search was made to favour stoichiometric faces, and a rerun of most of its cases was still worse than predicting none. The calculated gaps of GaN and AlN are 3.15 and 5.61 eV, against a measured 3.43 (Liu et al., MRS Proceedings) and 6.02 (Physical Review B 82, 075208, 2010). So these values are this method's, and aren't known to be a real contact's.", "properties": {}}, "notes": ["with one cell, the barrier is that of the arrangement found, and another search could give a different one", "on this polar face the barrier is rough, as the potential's slope in the semiconductor's middle is followed in a straight line to the face", "every interface is clean and at 0 K; the search lets the outer 3 to 4 Å of each crystal mix, which for a reactive metal can take up most or all of the contact, as that may be only 11 Å thick", "the search is short and can miss the lowest arrangement, and the barriers have no image lowering or band bending", "the k-mesh is shifted to leave out the zone's centre, so states at a band's very edge aren't sampled; a negative barrier means that the Fermi level lies in the band, and its size is rough", "VASP supplied the band edges' small steps from the k-mesh to the true extrema, and the spin–orbit shift", "in choosing the cells, any more or less N than a stoichiometric face has was priced at whichever end of the semiconductor's range of chemical potentials favours it least", "the search could add or remove outer atoms, so the element that meets the contact needn't be the one that usually ends this face"], "electron_barrier_eV": 1.07, "hole_barrier_eV": 2.08, "hse06_band_gap_eV": 3.15, "interface_energy_J_per_m2": 2.12, "interface_energy_with_no_reservoir_J_per_m2": 2.34, "values_are": "means over the cells", "cells_without_a_result": 0, "barrier_standard_error_eV": 0.27, "barrier_standard_error_is": "from the 0.27 eV by which such a contact's cells usually scatter", "chemical_potentials_against_the_elements_eV": {"Ga": -0.65, "N": -0.65, "Ni": -0.4, "Si": -0.79}, "cells": [{"contact_face": "(001)", "contact_strains_percent": [3.7, -6.9], "area_angstrom2": 70.4, "formula": "Ga72N72Ni59Si32", "electron_barrier_eV": 1.07, "hole_barrier_eV": 2.08, "interface_energy_J_per_m2": 2.12, "rough_electron_barrier_at_the_opposite_face_eV": 1.22, "k_mesh": [4, 2, 1], "largest_force_eV_per_angstrom": 0.101, "relaxation_settled": true, "thickest_mixed_layer_angstrom": 0.0, "contact_atoms": 91, "contact_atoms_over_3.6_angstrom_from_the_semiconductors": 64, "structure_from_the_learned_potential": {"lattice_angstrom": [[-6.377, 0.0, 0.0], [3.188, -11.045, 0.0], [-4.05, 3.858, 37.672]], "species": ["Ni", "Ni", "Ni", "Ni", "Ni", "Ni", "Ni", "Ni", "Si", "Si", "Si", "Si", "Ni", "Ni", "Ni", "Ni", "Ni", "Ni", "Ni", "Si", "Si", "Si", "Si", "N", "N", "N", "N", "N", "N", "N", "N", "Ga", "Ga", "Ga", "Ga", "Ga", "Ga", "Ga", "Ga", "N", "N", "N", "N", "N", "N", "N", "N", "Ga", "Ga", "Ga", "Ga", "Ga", "Ga", "Ga", "Ga", "N", "N", "N", "N", "N", "N", "N", "N", "Ga", "Ga", "Ga", "Ga", "Ga", "Ga", "Ga", "Ga", "N", "N", "N", "N", "N", "N", "N", "N", "Ga", "Ga", "Ga", "Ga", "Ga", "Ga", "Ga", "Ga", "N", "N", "N", "N", "N", "N", "N", "N", "Ga", "Ga", "Ga", "Ga", "Ga", "Ga", "Ga", "Ga", "N", "N", "N", "N", "N", "N", "N", "N", "Ga", "Ga", "Ga", "Ga", "Ga", "Ga", "Ga", "Ga", "N", "N", "N", "N", "N", "N", "N", "N", "Ga", "Ga", "Ga", "Ga", "Ga", "Ga", "Ga", "Ga", "N", "N", "N", "N", "N", "N", "N", "N", "Ga", "Ga", "Ga", "Ga", "Ga", "Ga", "Ga", "Ga", "N", "N", "N", "N", "N", "N", "N", "N", "Ga", "Ga", "Ga", "Ga", "Ga", "Ga", "Ga", "Ga", "Ni", "Ni", "Ni", "Ni", "Ni", "Si", "Si", "Ni", "Si", "Ni", "Ni", "Si", "Ni", "Ni", "Ni", "Ni", "Si", "Si", "Si", "Si", "Ni", "Ni", "Ni", "Ni", "Ni", "Ni", "Ni", "Ni", "Si", "Si", "Si", "Si", "Ni", "Ni", "Ni", "Ni", "Ni", "Ni", "Ni", "Ni", "Si", "Si", "Si", "Si", "Ni", "Ni", "Ni", "Ni", "Ni", "Ni", "Ni", "Ni", "Si", "Si", "Si", "Si", "Ni", "Ni", "Ni", "Ni", "Ni", "Ni", "Ni", "Ni", "Si", "Si", "Si", "Si"], "cartesian_positions_angstrom": [[-3.886, -5.807, -15.268], [-2.519, -0.11, -15.117], [-0.09, -2.995, -15.073], [-1.608, -8.5, -15.115], [0.356, -7.068, -14.763], [2.811, -9.872, -14.499], [-4.03, -1.915, -14.485], [-2.472, -4.08, -14.245], [-0.499, -5.022, -13.953], [-1.331, -10.425, -13.9], [-1.855, -1.895, -13.824], [-4.05, -7.699, -13.796], [-4.855, -4.226, -13.671], [-2.083, -6.596, -13.692], [0.332, -1.046, -13.615], [0.641, -9.199, -13.342], [-0.682, -3.187, -12.536], [-3.16, -0.466, -12.526], [0.532, -6.356, -12.481], [-1.107, -8.083, -12.452], [-3.492, -5.459, -12.456], [2.252, -10.767, -12.441], [-4.807, -2.496, -12.381], [2.999, -10.951, -10.795], [-1.564, -8.305, -10.763], [-3.189, -5.492, -10.717], [-1.482, -2.807, -10.722], [0.063, -5.579, -10.683], [-4.73, -2.705, -10.645], [-3.244, -0.041, -10.636], [1.586, -8.252, -10.623], [-1.549, -6.415, -10.084], [-3.229, -9.133, -10.078], [-4.883, -0.823, -10.069], [-3.085, -3.641, -10.065], [0.07, -9.236, -10.053], [0.051, -3.757, -10.038], [-1.661, -1.003, -10.031], [1.597, -6.48, -9.971], [-1.593, -6.443, -8.129], [-4.832, -0.905, -8.123], [-3.168, -3.673, -8.118], [-3.169, -9.204, -8.12], [-1.607, -0.93, -8.09], [0.023, -3.697, -8.093], [-0.004, -9.209, -8.095], [1.618, -6.434, -8.041], [1.602, -8.293, -7.46], [-3.213, -0.002, -7.465], [-4.772, -2.754, -7.472], [-1.588, -8.284, -7.46], [-1.572, -2.767, -7.449], [0.007, -5.531, -7.443], [-3.17, -5.512, -7.445], [3.164, -11.032, -7.447], [-1.594, -8.28, -5.513], [-3.179, -5.517, -5.505], [-4.776, -2.759, -5.522], [1.596, -8.288, -5.509], [0.0, -5.524, -5.503], [-1.587, -2.763, -5.508], [-0.008, -11.049, -5.516], [-0.007, 0.003, -5.507], [-3.187, -9.201, -4.863], [1.6, -6.445, -4.868], [0.008, -3.682, -4.865], [0.0, -9.206, -4.869], [-1.59, -6.442, -4.859], [-3.184, -3.678, -4.863], [-4.787, -0.92, -4.866], [-1.6, -0.92, -4.866], [-3.188, -9.204, -2.917], [1.594, -6.443, -2.917], [0.0, -3.682, -2.917], [0.0, -9.204, -2.917], [-1.594, -6.443, -2.917], [-3.188, -3.682, -2.917], [-4.783, -0.92, -2.917], [-1.594, -0.92, -2.917], [-1.594, -8.284, -2.277], [-3.188, -5.522, -2.277], [-4.783, -2.761, -2.277], [1.594, -8.284, -2.277], [0.0, -5.522, -2.277], [-1.594, -2.761, -2.277], [0.0, -11.045, -2.277], [0.0, 0.0, -2.277], [-1.594, -8.284, -0.32], [-3.188, -5.522, -0.32], [-4.783, -2.761, -0.32], [1.594, -8.284, -0.32], [0.0, -5.522, -0.32], [-1.594, -2.761, -0.32], [0.0, -11.045, -0.32], [0.0, 0.0, -0.32], [-3.188, -9.204, 0.32], [1.594, -6.443, 0.32], [0.0, -3.682, 0.32], [0.0, -9.204, 0.32], [-1.594, -6.443, 0.32], [-3.188, -3.682, 0.32], [-4.783, -0.92, 0.32], [-1.594, -0.92, 0.32], [-3.188, -9.204, 2.277], [1.594, -6.443, 2.277], [0.0, -3.682, 2.277], [0.0, -9.204, 2.277], [-1.594, -6.443, 2.277], [-3.188, -3.682, 2.277], [-4.783, -0.92, 2.277], [-1.594, -0.92, 2.277], [-1.594, -8.284, 2.917], [-3.188, -5.522, 2.917], [-4.783, -2.761, 2.917], [1.594, -8.284, 2.917], [0.0, -5.522, 2.917], [-1.594, -2.761, 2.917], [0.0, -11.045, 2.917], [0.0, 0.0, 2.917], [-1.594, -8.288, 4.878], [-3.19, -5.528, 4.876], [-4.786, -2.761, 4.877], [1.593, -8.287, 4.883], [-0.002, -5.526, 4.88], [-1.596, -2.761, 4.877], [-0.001, -11.042, 4.875], [-0.001, 0.004, 4.878], [-3.186, -9.201, 5.511], [1.594, -6.446, 5.504], [-0.003, -3.684, 5.498], [-0.002, -9.205, 5.512], [-1.596, -6.45, 5.501], [-3.191, -3.686, 5.49], [-4.781, -0.915, 5.497], [-1.597, -0.916, 5.498], [-1.598, -0.917, 7.46], [-4.78, -0.912, 7.461], [-1.602, -6.455, 7.468], [-0.003, -9.205, 7.485], [-3.198, -3.69, 7.454], [1.595, -6.446, 7.474], [-0.006, -3.689, 7.468], [-3.182, -9.197, 7.487], [-4.784, -2.75, 8.049], [-1.611, -2.758, 8.058], [-0.012, -5.54, 8.076], [-3.192, -11.047, 8.078], [1.59, -8.286, 8.092], [-3.185, -5.526, 8.088], [-1.586, -8.281, 8.126], [0.003, -11.046, 8.112], [-0.016, -5.552, 10.036], [-3.197, -11.035, 10.038], [-4.795, -2.728, 10.031], [-1.633, -2.774, 10.024], [1.595, -8.283, 10.071], [-3.175, -0.014, 10.073], [-3.176, -5.524, 10.066], [-1.564, -8.272, 10.132], [-0.023, -3.7, 10.57], [-3.202, -9.218, 10.658], [1.585, -6.439, 10.678], [-3.217, -3.677, 10.692], [-4.798, -0.883, 10.733], [-1.551, -0.938, 10.776], [0.065, -9.249, 10.805], [-1.591, -6.394, 10.86], [-1.668, -8.425, 12.35], [-4.98, -2.8, 12.388], [-1.041, -2.752, 12.6], [-4.002, -5.182, 12.673], [-2.51, -0.755, 12.953], [0.169, -4.739, 13.12], [-3.671, -7.515, 13.119], [0.042, -0.648, 13.112], [-1.206, -10.486, 13.168], [0.703, -9.126, 13.306], [-1.682, -6.202, 13.381], [-3.086, -3.0, 13.459], [0.843, -6.714, 14.162], [-3.008, -9.462, 14.209], [-4.272, -1.371, 14.448], [-1.534, -4.123, 14.538], [0.26, -2.555, 14.509], [-0.983, -8.063, 14.596], [1.581, -10.738, 14.668], [-3.474, -5.322, 14.812], [-1.771, -1.822, 15.364], [-0.72, -10.201, 15.445], [-3.132, -7.412, 15.486], [0.759, -4.622, 15.484], [1.196, -8.718, 15.804], [-1.201, -6.039, 15.948], [-6.072, -0.457, 15.839], [-3.606, -3.289, 15.927], [-3.901, -1.155, 16.708], [-3.103, -9.434, 16.666], [-1.505, -3.919, 16.788], [0.883, -6.681, 16.65], [1.268, -10.912, 16.98], [-1.094, -8.206, 16.976], [0.457, -2.636, 16.916], [-3.57, -5.439, 17.066], [-1.455, -10.426, 17.894], [-3.891, -7.695, 17.919], [-2.231, -2.134, 17.915], [0.156, -4.937, 17.934], [0.521, -9.179, 18.23], [-1.883, -6.448, 18.213], [-0.265, -0.88, 18.179], [-4.297, -3.643, 18.197], [-4.575, -1.549, 18.986], [2.592, -9.857, 19.01], [-2.192, -4.346, 19.014], [0.193, -7.112, 19.042], [-2.578, -0.176, 19.449], [-1.837, -8.452, 19.442], [-0.179, -2.948, 19.42], [-4.203, -5.718, 19.488], [-1.477, -10.534, 20.241], [-3.97, -7.809, 20.268], [-2.254, -2.296, 20.218], [0.079, -5.05, 20.263], [0.467, -9.081, 20.64], [-1.906, -6.308, 20.588], [-0.216, -0.754, 20.54], [-4.22, -3.519, 20.5], [-3.862, -1.241, 21.441], [-3.132, -9.531, 21.468], [-1.567, -4.094, 21.484], [0.7, -6.834, 21.519], [1.264, -10.862, 21.757], [-1.26, -8.076, 21.794], [0.542, -2.507, 21.691], [-3.537, -5.243, 21.802]]}, "structure_relaxed_in_r2scan": {"lattice_angstrom": [[-6.377, 0.0, 0.0], [3.188, -11.045, 0.0], [-3.961, 3.855, 37.707]], "species": ["Ni", "Ni", "Ni", "Ni", "Ni", "Ni", "Ni", "Ni", "Si", "Si", "Si", "Si", "Ni", "Ni", "Ni", "Ni", "Ni", "Ni", "Ni", "Si", "Si", "Si", "Si", "N", "N", "N", "N", "N", "N", "N", "N", "Ga", "Ga", "Ga", "Ga", "Ga", "Ga", "Ga", "Ga", "N", "N", "N", "N", "N", "N", "N", "N", "Ga", "Ga", "Ga", "Ga", "Ga", "Ga", "Ga", "Ga", "N", "N", "N", "N", "N", "N", "N", "N", "Ga", "Ga", "Ga", "Ga", "Ga", "Ga", "Ga", "Ga", "N", "N", "N", "N", "N", "N", "N", "N", "Ga", "Ga", "Ga", "Ga", "Ga", "Ga", "Ga", "Ga", "N", "N", "N", "N", "N", "N", "N", "N", "Ga", "Ga", "Ga", "Ga", "Ga", "Ga", "Ga", "Ga", "N", "N", "N", "N", "N", "N", "N", "N", "Ga", "Ga", "Ga", "Ga", "Ga", "Ga", "Ga", "Ga", "N", "N", "N", "N", "N", "N", "N", "N", "Ga", "Ga", "Ga", "Ga", "Ga", "Ga", "Ga", "Ga", "N", "N", "N", "N", "N", "N", "N", "N", "Ga", "Ga", "Ga", "Ga", "Ga", "Ga", "Ga", "Ga", "N", "N", "N", "N", "N", "N", "N", "N", "Ga", "Ga", "Ga", "Ga", "Ga", "Ga", "Ga", "Ga", "Ni", "Ni", "Ni", "Ni", "Ni", "Si", "Si", "Ni", "Si", "Ni", "Ni", "Si", "Ni", "Ni", "Ni", "Ni", "Si", "Si", "Si", "Si", "Ni", "Ni", "Ni", "Ni", "Ni", "Ni", "Ni", "Ni", "Si", "Si", "Si", "Si", "Ni", "Ni", "Ni", "Ni", "Ni", "Ni", "Ni", "Ni", "Si", "Si", "Si", "Si", "Ni", "Ni", "Ni", "Ni", "Ni", "Ni", "Ni", "Ni", "Si", "Si", "Si", "Si", "Ni", "Ni", "Ni", "Ni", "Ni", "Ni", "Ni", "Ni", "Si", "Si", "Si", "Si"], "cartesian_positions_angstrom": [[-3.817, -5.815, -15.368], [-2.626, -0.083, -15.108], [-0.102, -2.924, -15.067], [-1.83, -8.331, -15.404], [0.299, -7.019, -14.707], [2.791, -9.822, -14.514], [-3.985, -1.973, -14.42], [-2.502, -4.037, -14.198], [-0.519, -4.946, -13.931], [-1.305, -10.14, -13.894], [-1.816, -1.786, -13.838], [-4.015, -7.623, -13.881], [-4.865, -4.25, -13.68], [-2.069, -6.547, -13.679], [0.474, -0.913, -13.689], [0.791, -9.05, -13.18], [-0.728, -3.113, -12.557], [-3.152, -0.35, -12.575], [0.498, -6.307, -12.451], [-1.116, -8.063, -12.447], [-3.535, -5.497, -12.451], [2.286, -10.78, -12.464], [-4.89, -2.503, -12.405], [3.007, -10.97, -10.794], [-1.562, -8.297, -10.737], [-3.201, -5.497, -10.705], [-1.475, -2.812, -10.7], [0.046, -5.583, -10.63], [-4.727, -2.706, -10.663], [-3.241, -0.059, -10.64], [1.578, -8.278, -10.614], [-1.563, -6.421, -10.07], [-3.225, -9.149, -10.09], [-4.878, -0.834, -10.082], [-3.088, -3.641, -10.08], [0.057, -9.257, -10.057], [0.054, -3.757, -10.044], [-1.661, -1.004, -10.036], [1.588, -6.494, -9.986], [-1.599, -6.451, -8.108], [-4.83, -0.916, -8.122], [-3.17, -3.68, -8.119], [-3.171, -9.215, -8.118], [-1.607, -0.938, -8.084], [0.028, -3.703, -8.084], [-0.006, -9.22, -8.087], [1.618, -6.449, -8.04], [1.602, -8.304, -7.47], [-3.213, -0.013, -7.474], [-4.771, -2.762, -7.478], [-1.592, -8.293, -7.465], [-1.571, -2.777, -7.461], [0.008, -5.54, -7.456], [-3.175, -5.518, -7.451], [3.165, -11.042, -7.457], [-1.595, -8.285, -5.507], [-3.181, -5.519, -5.499], [-4.774, -2.761, -5.516], [1.597, -8.294, -5.507], [0.001, -5.529, -5.501], [-1.587, -2.767, -5.506], [-0.008, -11.053, -5.513], [-0.006, -0.0, -5.504], [-3.188, -9.205, -4.87], [1.599, -6.449, -4.877], [0.008, -3.686, -4.875], [-0.0, -9.21, -4.877], [-1.592, -6.446, -4.868], [-3.183, -3.68, -4.87], [-4.788, -0.923, -4.873], [-1.6, -0.924, -4.875], [-3.188, -9.204, -2.917], [1.594, -6.443, -2.917], [0.0, -3.682, -2.917], [0.0, -9.204, -2.917], [-1.594, -6.443, -2.917], [-3.188, -3.682, -2.917], [-4.783, -0.92, -2.917], [-1.594, -0.92, -2.917], [-1.594, -8.284, -2.277], [-3.188, -5.522, -2.277], [-4.783, -2.761, -2.277], [1.594, -8.284, -2.277], [0.0, -5.522, -2.277], [-1.594, -2.761, -2.277], [0.0, -11.045, -2.277], [0.0, 0.0, -2.277], [-1.594, -8.284, -0.32], [-3.188, -5.522, -0.32], [-4.783, -2.761, -0.32], [1.594, -8.284, -0.32], [0.0, -5.522, -0.32], [-1.594, -2.761, -0.32], [0.0, -11.045, -0.32], [0.0, 0.0, -0.32], [-3.188, -9.204, 0.32], [1.594, -6.443, 0.32], [0.0, -3.682, 0.32], [0.0, -9.204, 0.32], [-1.594, -6.443, 0.32], [-3.188, -3.682, 0.32], [-4.783, -0.92, 0.32], [-1.594, -0.92, 0.32], [-3.188, -9.204, 2.277], [1.594, -6.443, 2.277], [0.0, -3.682, 2.277], [0.0, -9.204, 2.277], [-1.594, -6.443, 2.277], [-3.188, -3.682, 2.277], [-4.783, -0.92, 2.277], [-1.594, -0.92, 2.277], [-1.594, -8.284, 2.917], [-3.188, -5.522, 2.917], [-4.783, -2.761, 2.917], [1.594, -8.284, 2.917], [0.0, -5.522, 2.917], [-1.594, -2.761, 2.917], [0.0, -11.045, 2.917], [0.0, 0.0, 2.917], [-1.59, -8.29, 4.87], [-3.185, -5.531, 4.866], [-4.785, -2.761, 4.866], [1.597, -8.287, 4.873], [0.004, -5.528, 4.868], [-1.594, -2.763, 4.866], [0.001, -11.044, 4.866], [0.0, 0.002, 4.869], [-3.184, -9.204, 5.516], [1.598, -6.448, 5.512], [-0.001, -3.688, 5.504], [0.003, -9.207, 5.516], [-1.589, -6.451, 5.506], [-3.19, -3.688, 5.491], [-4.78, -0.916, 5.501], [-1.595, -0.92, 5.503], [-1.597, -0.926, 7.449], [-4.779, -0.917, 7.449], [-1.584, -6.46, 7.456], [0.007, -9.212, 7.472], [-3.197, -3.697, 7.434], [1.603, -6.451, 7.465], [-0.003, -3.696, 7.457], [-3.179, -9.206, 7.475], [-4.78, -2.758, 8.057], [-1.611, -2.77, 8.068], [0.003, -5.544, 8.105], [-3.192, -11.059, 8.091], [1.596, -8.289, 8.108], [-3.17, -5.531, 8.094], [-1.577, -8.289, 8.121], [0.005, -11.055, 8.128], [0.018, -5.55, 10.057], [-3.199, -11.05, 10.041], [-4.789, -2.739, 10.007], [-1.643, -2.787, 10.004], [1.612, -8.279, 10.07], [-3.176, -0.013, 10.074], [-3.135, -5.529, 10.037], [-1.543, -8.28, 10.094], [-0.024, -3.684, 10.615], [-3.177, -9.22, 10.642], [1.638, -6.428, 10.728], [-3.229, -3.697, 10.722], [-4.796, -0.904, 10.747], [-1.558, -0.963, 10.805], [0.072, -9.241, 10.829], [-1.567, -6.414, 10.859], [-1.714, -8.438, 12.383], [-5.038, -2.815, 12.498], [-1.079, -2.754, 12.654], [-4.112, -5.161, 12.757], [-2.562, -0.77, 12.961], [0.078, -4.756, 13.143], [-3.734, -7.518, 13.127], [0.024, -0.652, 13.162], [-1.239, -10.514, 13.173], [0.655, -9.128, 13.31], [-1.734, -6.217, 13.388], [-3.109, -3.004, 13.49], [0.819, -6.717, 14.213], [-3.017, -9.463, 14.231], [-4.305, -1.378, 14.501], [-1.557, -4.133, 14.581], [0.204, -2.531, 14.57], [-0.995, -8.054, 14.609], [1.559, -10.733, 14.665], [-3.468, -5.318, 14.867], [-1.832, -1.806, 15.341], [-0.739, -10.194, 15.43], [-3.121, -7.414, 15.472], [0.755, -4.612, 15.466], [1.196, -8.711, 15.799], [-1.224, -6.04, 16.015], [-6.098, -0.454, 15.886], [-3.628, -3.284, 16.011], [-3.872, -1.137, 16.732], [-3.076, -9.409, 16.676], [-1.488, -3.904, 16.791], [0.897, -6.667, 16.638], [1.268, -10.873, 17.003], [-1.073, -8.208, 17.002], [0.445, -2.625, 16.982], [-3.596, -5.429, 17.126], [-1.457, -10.438, 17.897], [-3.894, -7.689, 17.911], [-2.167, -2.118, 17.901], [0.151, -4.946, 17.93], [0.488, -9.207, 18.314], [-1.919, -6.482, 18.265], [-0.259, -0.884, 18.234], [-4.343, -3.662, 18.284], [-4.514, -1.536, 19.003], [2.622, -9.829, 18.995], [-2.191, -4.352, 18.977], [0.199, -7.128, 19.022], [-2.512, -0.155, 19.5], [-1.809, -8.452, 19.506], [-0.085, -2.994, 19.569], [-4.308, -5.668, 19.583], [-1.423, -10.547, 20.269], [-3.999, -7.816, 20.264], [-2.196, -2.292, 20.176], [-0.146, -5.162, 20.229], [0.482, -9.066, 20.725], [-2.115, -6.319, 20.637], [-0.171, -0.713, 20.523], [-4.108, -3.47, 20.557], [-3.663, -1.174, 21.503], [-3.052, -9.496, 21.494], [-1.739, -4.104, 21.468], [0.728, -6.803, 21.586], [1.383, -10.828, 21.813], [-1.231, -7.993, 21.841], [0.758, -2.298, 21.766], [-3.641, -5.198, 21.979]]}}], "notes_on_the_results": {"notes": ["the search could add or remove atoms at the chemical potentials given, as if from a reservoir, and the interface energy includes what that gained; had the two crystals been their only source, with pure elements left over, the same cells would give 2.34 J/m², or less if those elements reacted in turn"]}, "run_times": ["structure search with the learned potential PET-MAD (235 atoms): 1,633 s on 16 vCPUs (AMD EPYC).", "r²SCAN relaxation in our DFT code (235 atoms): 1,008 s on 16 vCPUs (Intel Xeon).", "r²SCAN single point in our DFT code (235 atoms): 980 s on 16 vCPUs (AMD EPYC)."]}